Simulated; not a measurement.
{"formula": "Fe2VSn", "space_group": "Fm-3m", "property": "relaxed structure and ground state", "method": {"name": "BLYP", "program": "dft", "in_general": "The crystal is relaxed with density functional theory in a plane-wave PAW code, using BLYP, a GGA functional, with spin. DFT starts from a learned potential's guess (PET-MAD or PET-OMat) where that lies near the starting structure, and from the starting structure too where the guess goes far. A few collinear magnetic orders are tried wherever a moment survives, and the relaxation keeps the starting symmetry unless such an order lowers it. All this is at 0 K, for perfectly ordered crystals, without zero-point energy, spin–orbit coupling, a Hubbard U or long-range dispersion forces."}, "structure": {"cell": {"a": 6.111}, "sites": [["Fe", "8c", 0.25, 0.25, 0.25], ["V", "4a", 0, 0, 0], ["Sn", "4b", 0.5, 0.5, 0.5]], "relaxed_in": "BLYP", "starting_structure": "a measured one from the Crystallography Open Database", "before_relaxation": {"space_group": "Fm-3m", "cell": {"a": 5.959}, "sites": [["Fe", "8c", 0.25, 0.25, 0.25], ["V", "4a", 0, 0, 0], ["Sn", "4b", 0.5, 0.5, 0.5]]}}, "values": {"volume_Å3_per_atom": 14.26, "density_g_per_cm3": 8.19, "formation_energy_eV_per_atom": 0.106, "band_gap_eV": 0.0, "magnetic_order": "antiferromagnetic", "net_spin_moment_μB_per_formula_unit": 0.0, "largest_atomic_spin_moment_μB": 1.57}, "measured": ["Measured at an unlisted temperature: a = 5.959 Å (Buschow et al., Journal of Magnetism and Magnetic Materials 38, 1, 1983; COD 1523356). The relaxed volume is 7.8% larger."], "notes_on_the_results": {"notes": ["Relaxed Fe₂VSn: space group Fm-3m, 4 atoms in the primitive cell, 14.26 Å³ per atom, 8.19 g/cm³", "Neighbours: Fe has 4 V at 2.65 Å, 4 Sn at 2.65 Å and 6 Fe at 3.06 Å. V has 8 Fe at 2.65 Å and 6 Sn at 3.06 Å. Sn has 8 Fe at 2.65 Å and 6 V at 3.06 Å.", "Formation energy: 0.106 eV per atom, from ferromagnetic bcc Fe (space group Im-3m), bcc V (space group Im-3m) and grey Sn (space group Fd-3m).", "Magnetism: antiferromagnetic, with no net moment. Spins are opposed in 1/3 of the Fe–Fe pairs at 3.06 Å and in 2/3 at 4.32 Å. The spins form alternating (100) layers, 3.1 Å apart. The moments within atomic spheres, whose radii are about 0.4 of each atom's shortest bond and so grow with it, are Fe ±1.57 μB.", "This is the lowest state found from 13 collinear starts. On the structure relaxed from parallel spins, rougher runs with fewer k-points give the states these energies in meV per Fe, by the share of pairs that are opposed: this order (1/3 of Fe–Fe at 3.03 Å), −76; 2/3 of Fe–Fe at 3.03 Å (1.1 μB on Fe), −12.5; 3/4 of Fe–V at 2.63 Å and half of Fe–Fe at 3.03 Å (1.2 μB on Fe and 0.2 μB on V), −6.7; Fe opposed to V (all of Fe–V at 2.63 Å and none of Fe–Fe at 3.03 Å) (0.8 μB on Fe and 0.4 μB on V), 0. With each relaxed and with the full k-points, this state lies 95 meV per Fe below the state that parallel spins led to. Some spins of a parallel start turned over by themselves, so there is no relaxed parallel state to compare with. The list leaves out further states, from −6.7 up.", "This order strains the crystal by up to 3.0%, which is averaged out in the structure above.", "Band gap (BLYP): none, so it is a metal. The density of states at the Fermi level, averaged over about 0.1 eV, is 0.50 per eV per atom."]}, "run_times": {"this_calculation": ["BLYP single point, 14 runs: from 4 s (4 atoms, 8×8×8 k-mesh, light settings) to 22 s (8 atoms, 768 k-points, spin-polarised) on 4 vCPUs, summing to 1.8 min.", "BLYP relaxation, 8 runs (spin-polarised): from 6 s (4 atoms, 9×9×9 k-mesh, 5 steps) to 25 s (8 atoms, 294 k-points, 7 steps) on 4 vCPUs, summing to 2.1 min.", "BLYP single point, 3 runs (4 atoms, 8×8×8 k-mesh, spin-polarised, light settings): 3 to 18 s each on 4 vCPUs, summing to 29 s.", "BLYP single point with band energies (8 atoms, 768 k-points, bands at 193 k-points, spin-polarised): 9 s on 16 vCPUs (AMD EPYC).", "Together these used 20 vCPU-minutes."]}}